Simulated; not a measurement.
{"formula": "Mn2SiO3(OH)2·H2O", "space_group": "Pca2_1", "property": "a calculation that gave no result", "of": {"calculation": "magnetocrystalline anisotropy", "settings": {"functional": "r2SCAN", "self-consistent": false}}, "method": {"name": "magnetocrystalline anisotropy, for the crystal as relaxed in r²SCAN+U+rVV10 (U = 1.7 eV on Mn)", "program": "dft"}, "notes": ["The remaining notes are on the crystal's structure and ground state.", "In our tests on oxides of divalent Mn or Ni, the gap in r²SCAN with a U was mostly too narrow, by up to 1.8 eV.", "r²SCAN+U+rVV10 can choose the wrong magnetic order, or give one to a crystal that really has none."], "structure": {"cell": {"a": 12.672, "b": 7.178, "c": 5.322}, "sites": [["Mn", "4a", 0.0409, 0.1696, 0], ["Mn", "4a", 0.1891, 0.183, 0.4797], ["H", "4a", -0.0006, 0.334, 0.5038], ["H", "4a", 0.0636, 0.4804, 0.6795], ["H", "4a", 0.1187, 0.889, 0.2335], ["H", "4a", 0.1818, 0.4601, 0.1288], ["Si", "4a", 0.1855, 0.7879, 0.7949], ["O", "4a", 0.0518, 0.3432, 0.6446], ["O", "4a", 0.0727, 0.6913, 0.7492], ["O", "4a", 0.0754, 0.9851, 0.3078], ["O", "4a", 0.1762, 0.3256, 0.1316], ["O", "4a", 0.1818, 0.0124, 0.8076], ["O", "4a", 0.2307, 0.7172, 0.0738]], "relaxed_in": "r²SCAN+U+rVV10 (U = 1.7 eV on Mn)", "starting_structure": "a measured one from the Crystallography Open Database"}, "ground_state": {"method": "r²SCAN+U+rVV10", "program": "dft", "energy_above_hull_meV_per_atom": 0, "magnetic_order": "antiferromagnetic"}, "notes_on_the_results": {"notes": ["The anisotropy is not settled, since the spins' response to spin–orbit coupling comes out unstable. An unstable response may be the method's fault, or the calculated collinear order may be no minimum."]}, "run_times": {"this_calculation": ["r²SCAN single point with force-theorem magnetic anisotropy, stopped by an error, 3 runs (52 atoms, 30 k-points, spin-polarised): 2.5 to 4.2 min each on 16 vCPUs (AMD EPYC), summing to 9.9 min."]}}